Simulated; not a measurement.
{"formula": "Pb2SbBr", "space_group": "R-3m", "property": "relaxed structure and formation energy", "method": {"name": "r²SCAN+rVV10", "program": "dft"}, "notes": ["A learned potential took the relaxation's first steps, and DFT finished it. No distortion of lower symmetry was looked for, except any that an order of spins or orbitals brings, so the crystal may be unstable against one.", "The hull is built from a list of measured and predicted phases of these elements, in the same method. Most of those were relaxed by a learned potential and then loosely by DFT, which in a few left the potential's cell as it was.", "Without spin–orbit coupling, which lowers free atoms of Tl, Pb, Bi and Po, the cohesive energy is too high.", "The formation energy is relative to fcc Pb, rhombohedral Sb and solid Br₂.", "Our list of phases has no other structure of this formula, so none was compared."], "caution": "Some of these results are doubtful; see the notes after them.", "values": {"formation_energy_eV_per_atom": -0.434, "energy_above_hull_meV_per_atom": 0, "cohesive_energy_eV_per_atom": 3.05, "band_gap_eV": 0.0, "states_at_fermi_level_per_eV_per_atom": 0.002, "unenhanced_sommerfeld_coefficient_mJ_per_K2_per_mol_of_atoms": 0.005, "density_g_per_cm3": 7.74, "volume_Å3_per_atom": 33.05, "magnetic_order": "none", "formation_energy_with_spin_orbit_eV_per_atom": -0.372, "band_gap_with_spin_orbit_eV": 0.0, "states_at_fermi_level_with_spin_orbit_per_eV_per_atom": 0.04, "dimensions_of_bonding": 3, "is_polar": false, "nearest_neighbours_Å": {"Pb–Sb": 3.11, "Pb–Br": 3.31}, "neighbours": {"Pb": "3 Sb at 3.11 Å and 3 Br at 3.31 Å", "Sb": "6 Pb at 3.11 Å [octahedron, angles 86 to 94°]", "Br": "6 Pb at 3.31 Å [BrPb₆ octahedron, angles 87 to 93°]"}, "lowest_mixture_of_other_formulas": [{"formula": "Pb3Sb2", "space_group": "R-3m", "share_of_atoms": 0.625, "formation_energy_eV_per_atom": -0.044, "structure_is_from": "Alexandria"}, {"formula": "PbBr2", "space_group": "Pnma", "share_of_atoms": 0.375, "formation_energy_eV_per_atom": -1.055, "structure_is_from": "the Materials Project"}], "energy_above_that_mixture_meV_per_atom": -11}, "structure": {"cell": {"a": 4.554, "c": 22.083}, "sites": [["Pb", "6c", 0, 0, 0.2577], ["Sb", "3a", 0, 0, 0], ["Br", "3b", 0, 0, 0.5]], "relaxed_in": "r²SCAN+rVV10", "before_relaxation": {"source": "a calculated one from the Alexandria database", "space_group": "R-3m", "cell": {"a": 4.606, "c": 22.456}, "sites": [["Pb", "6c", 0, 0, 0.2583], ["Sb", "3a", 0, 0, 0], ["Br", "3b", 0, 0, 0.5]]}}, "notes_on_the_results": {"notes": ["The values with spin–orbit coupling rest on a further run, with no atom moved. All the others leave it out. In our tests on four compounds of Pb, formation energies lay 0.12 eV per atom below measured enthalpies on average without the coupling, and 0.03 below with it. The states vary steeply with energy near the Fermi level, so their average can be far from the density at that level itself.", "The states at the Fermi level are averaged over about 0.1 eV. The mesh of k-points doesn't resolve so few, so they and the Sommerfeld coefficient are only rough.", "Through its 3 Br, Pb shares edges with 3 Pb, and corners with 9 Pb (Pb–Br–Pb 87 to 180°). That count leaves out Sb.", "The relaxed crystal is itself among the listed phases, one from Alexandria.", "No moments survive from a start with parallel spins.", "Any gap is under 0.05 eV, as the valence and conduction bands touch or nearly do. They are at most 0.01 eV apart.", "With spin–orbit coupling it has no gap, as the valence and conduction bands overlap by at least 0.17 eV. Without it there is none, as they touch.", "Its bands, in r²SCAN+rVV10, touch or overlap only slightly, and that functional can close a real gap."], "on_the_method": {"known_error": "On compounds with a large volume per atom in our tests, it missed measured formation enthalpies by 0.06 eV per atom and volumes by 1.7% on average. Its competing phases and elements may have used any of our builds. Put on one zero, their energies agreed within 0.13 meV per atom in nine of ten, but about one magnetic run in fifty ended in another state."}}, "run_times": {"relaxation_and_ground_state": ["The learned potential PET-MAD, first guess at the structure, which DFT may not use (4 atoms): 9 s on 4 vCPUs (Intel Xeon).", "r²SCAN+rVV10 single point, 3 runs (4 atoms): from 8 s (256 k-points, light settings) to 13 s (256 k-points, spin-polarised, light settings) on 4 vCPUs (Intel Xeon), summing to 33 s.", "r²SCAN+rVV10 relaxation, 2 runs (4 atoms): 8 s (256 k-points, 4 steps) and 18 s (196 k-points, 6 steps) on 4 vCPUs (Intel Xeon).", "r²SCAN+rVV10 relaxation (4 atoms, 1,728 k-points, 5 steps): 13 s on 16 vCPUs (Intel Xeon).", "r²SCAN+rVV10 single point with band energies, 2 runs (4 atoms, 392 k-points): 10 s (bands at 3 k-points) and 22 s (bands at 180 k-points) on 4 vCPUs (Intel Xeon).", "r²SCAN+rVV10 single point with band energies (4 atoms, 392 k-points, bands at 663 k-points): 9 s on 16 vCPUs (Intel Xeon).", "r²SCAN+rVV10 single point with density of states (4 atoms, 1,323 k-points): 9 s on 16 vCPUs (Intel Xeon).", "r²SCAN+rVV10+SOC single point with density of states (4 atoms, 1,323 k-points): 21 s on 16 vCPUs (Intel Xeon).", "r²SCAN+rVV10+SOC single point with band energies (4 atoms, 1,323 k-points, bands at 9 k-points): 17 s on 16 vCPUs (Intel Xeon).", "Together these used 25 vCPU-minutes."]}}